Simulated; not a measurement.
{"formula": "Ti4NiN2", "space_group": "Cmcm", "property": "orbital make-up of the electronic states", "method": {"name": "r²SCAN, with Löwdin's projections of the states", "program": "our DFT code", "known_error": "In our tests on 61 crystals, our DFT code and VASP agreed within 0.05 eV on a centre and 1 point on a share nine times in ten, but another choice of orbitals often changes a share by 10 to 60% of itself, and typically moves a centre by 0.1 eV, or by 0.3 for an early metal's d and 0.7 for a metal's p."}, "notes": ["Our DFT code projects the states on free atoms' orbitals, made orthogonal by Löwdin's method, and our own script averages over energy, so counts and shares are approximate.", "A shell's centre is the mean energy of the middle 80% of its filled states, over all its element's atoms, and its marks are the means around their 10% and 90% points. Its count includes its share of the bonds, so a formally empty shell has one too.", "What a shell has below the lowest energy that is counted, as in the 2s bands of N, O and F, is left out, so its count can be short.", "Energies are from the Fermi level, and states are counted down to −12 eV. A shell may have gaps between its marks, so its centre is a mean and needn't be a level. Weight in a distant band can pull a mark far out, and the centre too.", "Densities of states are of both spins, and are converged to about 5%, except beside narrow peaks and in dips. Those at the Fermi level are averaged over about 0.1 eV, so beside a steep edge they take in its tail.", "The rest of the states lies in shells that aren't named, such as most elements' outer s, or in no orbital, as between the atoms. Most metals' empty p shells aren't projected on, so their neighbours' counts and shares take in part of that weight."], "values": {"filled_shells": {"Ti 3d": {"electrons_per_atom": 2.7, "centre_eV": -2.47, "lower_mark_eV": -5.6, "upper_mark_eV": -0.4}, "Ni 3d": {"electrons_per_atom": 8.8, "centre_eV": -2.63, "lower_mark_eV": -3.2, "upper_mark_eV": -1.4}, "N 2p": {"electrons_per_atom": 4.2, "centre_eV": -5.25, "lower_mark_eV": -6.5, "upper_mark_eV": -3.7}}, "states_at_the_fermi_level_per_eV_per_atom": 0.58, "mean_states_per_eV_per_atom_in_ranges_from_the_fermi_level": {"−1.5 to 0 eV": 0.68, "−0.3 to 0 eV": 0.51, "0 to 0.3 eV": 0.61, "0 to 1.5 eV": 0.64}, "shares_at_the_fermi_level_percent": {"Ti 3d": 73, "Ni 3d": 17, "N 2p": 3, "the rest": 7}, "states_at_the_fermi_level_per_eV_per_atom_of_its_element": {"Ti 3d": 0.74, "Ni 3d": 0.69, "N 2p": 0.069}}, "structure": {"cell": {"a": 3.026, "b": 10.145, "c": 10.732}, "sites": [["Ti", "4a", 0, 0, 0], ["Ti", "4c", 0, 0.4263, 0.25], ["Ti", "8f", 0, 0.2644, 0.6092], ["Ni", "4c", 0, 0.1111, 0.25], ["N", "8f", 0, 0.3656, 0.0601]], "relaxed_in": "r²SCAN", "starting_structure": "a calculated one from the Alexandria database"}, "ground_state": {"method": "r²SCAN", "program": "our DFT code", "energy_above_hull_meV_per_atom": 0, "magnetic_order": "none"}, "notes_on_the_results": {"notes": ["Within 1.5 eV of the Fermi level the density of states, per eV and atom and averaged over about 0.1 eV, is highest (1.10) at −1.25 eV. It stays above half of that from −1.58 to −0.88 eV, which reaches beyond those 1.5 eV. Within 1.5 eV of the Fermi level it is lowest (0.46) at −0.70 eV."]}, "run_times": {"this_property": ["Our DFT code, r²SCAN single point with density of states (14 atoms, 576 k-points, 3,174-point k-mesh for the density of states): 47 s on 16 vCPUs (AMD EPYC)."]}}